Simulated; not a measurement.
{"formula": "La6Ir3Au2", "space_group": "C2/m", "property": "Mössbauer parameters", "of": {"nucleus": "197Au"}, "method": {"name": "r²SCAN", "program": "dft", "known_error": "Those of linear gold(I) were 11 to 38% too small, and those of square-planar gold(III) up to 1.9 mm/s off, most of all where the measured one is near zero."}, "notes": ["Spin–orbit coupling is left out, which can move the gradients at and beside Ir and Au. In our tests it moved some heavy elements' by next to nothing, and Bi's in Bi₂Se₃ by over half.", "The line was fitted to shifts from −1.47 to +2.45 mm/s, so one outside that range may be further off."], "structure": {"cell": {"a": 7.347, "b": 12.719, "c": 7.575, "beta": 108.67}, "sites": [["La", "4i", 0.2534, 0, 0.7859], ["La", "8j", 0.2334, 0.1711, 0.2151], ["Ir", "2a", 0, 0, 0], ["Ir", "4g", 0, 0.3349, 0], ["Au", "4h", 0, 0.1667, 0.5]], "relaxed_in": "r²SCAN", "starting_structure": "a calculated one from the Alexandria database"}, "values": {"sites": {"Au": {"isomer_shift_mm_per_s": null, "quadrupole_splitting_mm_per_s": 0.26, "Vzz_1e21_V_per_m2": 2.41, "asymmetry": 0.45, "Vzz_axis": "towards a neighbouring La"}}}, "ground_state": {"method": "r²SCAN", "program": "dft", "energy_above_hull_meV_per_atom": 27, "magnetic_order": "none"}, "notes_on_the_results": {"notes": ["The parameters are for atoms at rest. Velocities are for the γ ray of 77.3 keV. The splitting has the sign of eQVzz, for the ground level's tabulated quadrupole moment Q of +547 mb (Stone, IAEA, INDC(NDS)-0833, 2021).", "At Au the isomer shift comes out as +8.92 mm/s.", "At Au, a coarser mesh of k-points changes the quadrupole splitting by 0.01 mm/s.", "By Löwdin's projections in the DFT code, Au's d orbitals hold 9.65 electrons, and dxy + dx²−y² − (dxz + dyz)/2 − dz² is +0.01, with z along the axis of Vzz. These counts move charge from anions to cations, so they compare only between sites with like neighbours, and to about 0.03 electron. A positive imbalance makes Vzz more positive, but uneven p orbitals, which aren't counted, often outweigh it.", "The isomer shift is against a source in Pt, from the density at the nucleus by a straight line that is fitted to the measured shifts of 12 sites. It misses those by nearly a fifth of their range, so the shift isn't given as a value."]}, "run_times": {"this_property": ["r²SCAN single point with electric field gradients (11 atoms, 576 k-points): 3.8 min on 4 vCPUs (Intel Xeon).", "r²SCAN single point with electric field gradients on a coarser k-mesh as a check (11 atoms, 256 k-points): 38 s on 4 vCPUs (AMD EPYC).", "r²SCAN single point (11 atoms, 256 k-points): 22 s on 16 vCPUs (AMD EPYC).", "Together these used 24 vCPU-minutes."]}}